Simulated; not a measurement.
{"formula": "Mo2AsP3", "space_group": "Cm", "property": "plasma frequency and Fermi velocity", "method": {"name": "r²SCAN", "program": "The DFT code and BoltzTraP2 26.3.1", "known_error": "In our tests on 28 metals, its plasma frequencies missed the measured ones by 13% in the median and were mostly too high, most of all in the magnets Fe and FeSn, at 1.7 and 2.6 times the measured."}, "notes": ["BoltzTraP2 interpolated the bands from 627 irreducible k-points. The sums over the Fermi surface are at 300 K, without spin–orbit coupling. The plasma frequency is Drude's, unscreened. All electrons are taken to have one mean free path λ, which isn't calculated. Correlations that make electrons heavier are left out."], "values": {"plasma_frequency_eV": 2.13, "rms_fermi_velocity_1e5_m_per_s": 3.99, "resistivity_times_mean_free_path_1e-16_ohm_m2": 48.3, "lowest_plasma_frequency_eV": 1.86, "highest_plasma_frequency_eV": 2.46, "resistivity_times_mean_free_path_along_best_axis_1e-16_ohm_m2": 34.8, "resistivity_times_mean_free_path_along_worst_axis_1e-16_ohm_m2": 90.5}, "structure": {"cell": {"a": 11.361, "b": 3.182, "c": 5.079, "beta": 90.8}, "sites": [["Mo", "2a", 0, 0, 0], ["Mo", "2a", 0.1818, 0, 0.5093], ["As", "2a", 0.388, 0, 0.3082], ["P", "2a", 0.5253, 0, 0.6345], ["P", "2a", 0.6588, 0, 0.1267], ["P", "2a", 0.789, 0, 0.8123]], "relaxed_in": "r²SCAN", "starting_structure": "a calculated one from the Materials Project"}, "ground_state": {"method": "r²SCAN", "program": "dft", "energy_above_hull_meV_per_atom": 31, "magnetic_order": "none"}, "notes_on_the_results": {"notes": ["The plasma frequency is 2.46 eV along c, 2.03 along b and 1.86 along a, with a root mean square of 2.13. On their own k-mesh, these sums have 0.17 states per eV and atom at the Fermi level.", "The resistivity times λ is 34.8 × 10⁻¹⁶ Ω m² along c, 44.8 along b and 90.5 along a, with a harmonic mean of 48.3."]}, "run_times": {"this_property": ["r²SCAN single point with band energies (6 atoms, 480 k-points, bands at 213 k-points): 19 s on 4 vCPUs (AMD EPYC).", "r²SCAN single point with band energies, 2 runs (6 atoms, 480 k-points): 11 s (bands at 627 k-points) and 14 s (bands at 320 k-points) on 16 vCPUs (AMD EPYC).", "BoltzTraP2, band interpolation and Boltzmann transport, 2 runs (6 atoms): 4 s (2 bands, 213 irreducible k-points) and 5 s (3 bands, 627 irreducible k-points) on 4 vCPUs (AMD EPYC).", "Together these used 8.5 vCPU-minutes."]}}